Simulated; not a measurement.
{"formula": "Ba3Rh2WO9", "space_group": "P6_3/mmc", "property": "large polarons", "method": {"name": "r²SCAN, by Fröhlich's model and Feynman's solution of it, from the band masses, the Born charges and the vibrations at Γ", "program": "dft", "known_error": "In our tests on six simple semiconductors and halides, the electrons' coupling lay within 20% of the value that follows from measurements in five (listed by Devreese, arXiv:cond-mat/0004497) and was half of it in CuCl (whose measured phonon we took from memory), and holes, edges of d or f bands and compounds of Pb, Bi or Po weren't tested."}, "notes": ["Spin–orbit coupling is left out. Where an edge is made of the levels of W, other than s levels, it can change that carrier's mass severalfold, and the other values change with the mass.", "Masses are in electron masses, at the polar phonons' energy from each band edge, and α is the Fröhlich coupling. The model leaves out short-range forces, which can trap a carrier whatever its α.", "The remaining notes are on the crystal's structure and ground state.", "In our tests on compounds of Rh, Ir, Pd, Pt or Au with oxygen or a halogen, the gap in r²SCAN was typically 30 to 50% narrower than HSE06's, which may itself be too wide."], "values": {"electron_frohlich_coupling": null, "electron_polaron_binding_meV": null, "electron_polaron_mass_m_e": null, "hole_frohlich_coupling": 3.33, "hole_polaron_binding_meV": 174, "hole_polaron_mass_m_e": 7.1, "mean_longitudinal_polar_phonon_meV": 50}, "structure": {"cell": {"a": 5.728, "c": 14.348}, "sites": [["Ba", "2b", 0, 0, 0.25], ["Ba", "4f", "1/3", "2/3", 0.0986], ["Rh", "4f", "1/3", "2/3", 0.6563], ["W", "2a", 0, 0, 0], ["O", "6h", 0.5152, 0.0304, 0.25], ["O", "12k", 0.1586, 0.3172, 0.5766]], "relaxed_in": "r²SCAN", "starting_structure": "a guess, made by putting other elements into another crystal's structure, and relaxing or resizing it with learned potentials"}, "ground_state": {"method": "r²SCAN", "program": "dft", "energy_above_hull_meV_per_atom": 0, "magnetic_order": "none"}, "notes_on_the_results": {"notes": ["ε∞ is 6.24 and ε₀ is 19.8, and 1/ε∞ − 1/ε₀, as a mean over directions, is 0.110. The longitudinal polar modes that screen most lie between 18 and 92 meV. One mean stands for them only roughly.", "Electrons, at M: the conductivity mass is 1.8, and α uses ⟨√m⟩² = 1.7. Summed over the polar modes, α is 2.48, and with a mean phonon of 50 meV the length √(ħ/2mω) is 6.8 Å. The polaron is bound by 128 meV, and its mass is 3.5. With the band's anisotropy, the coupling adds to the polaron's mass, to first order, as α = 3.31 would in a round band. By direction and band, the masses run from about 0.85 to 13 or more, so one mass stands for them only roughly. Many carriers would lie further from the edge than the band was followed, so the conductivity mass and the polaron's mass are rough. The band is no ellipsoid, and by a rough estimate its warping could change the polaron's mass by over a fifth. None of these numbers for the electrons counts as a value, since in r²SCAN another valley at Γ, or a flat stretch of the band, lies within 0.05 eV of their edge, and the model leaves that out.", "Holes, at M: the conductivity mass is 3.3, and α uses ⟨√m⟩² = 3.0. Summed over the polar modes, α is 3.33, and with a mean phonon of 50 meV the length √(ħ/2mω) is 5.1 Å. The polaron is bound by 174 meV, and its mass is 7.1. So heavy a carrier, with so short a length, may really be a small polaron, which this model doesn't describe.", "Each band within 0.12 eV of an edge is calculated out to 0.4 Å⁻¹ from it, and interpolated smoothly between the calculated directions. The conductivity mass is from the carriers' mean squared speed in those bands, by Boltzmann's weights. Their kT is set to two fifths of the phonons' energy, so that a parabolic band's current would be carried at that energy.", "For the coupling and the range of masses, a band is taken as a parabola in each direction, which understates α and the polaron's mass where it flattens further out. Where it doesn't reach the phonons' energy, the parabola is fitted where it comes nearest to that, and is rough. In the coupling, a split-off band counts by its Boltzmann factor at 300 K, or is left out if it's over 0.04 eV away and flat in some direction. A polaron's mass is the conductivity mass times the factor that Feynman's whole solution gives for the ellipsoid that best fits its band."]}, "run_times": {"this_property": ["r²SCAN DFPT Γ-point phonons, permittivity and Born charges with their ground state (30 atoms, 50 k-points, further k-points of its own for the field's response): 2.6 min on 16 vCPUs (Intel Xeon).", "r²SCAN single point with band energies (30 atoms, 32 k-points, bands at 49 k-points): 19 s on 16 vCPUs (Intel Xeon).", "r²SCAN single point with band energies, 3 runs (30 atoms, 32 k-points, bands at 3 k-points): 19 to 38 s each on 4 vCPUs (Intel Xeon), summing to 85 s.", "Together these used 53 vCPU-minutes."]}}